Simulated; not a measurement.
{"formula": "RaSc2F8", "space_group": "C2/m", "property": "spin–orbit splittings at the band edges", "method": {"name": "r²SCAN with spin–orbit coupling", "program": "dft", "known_error": "In our tests on 11 semiconductors with no atom heavier than tellurium, r²SCAN's split-off energies were typically 5% under the measured ones (in Carrier and Wei, arXiv:cond-mat/0403409), while its gaps are usually too narrow, and its spin splittings have had only one test against measurement (Sakano et al., arXiv:1205.3005)."}, "notes": ["The bands, and so the gap, were made self-consistent with spin–orbit coupling, with no atom moved.", "The crystal has an inversion, which with time reversal keeps every level twofold, so no band's spins are split.", "Coordinates of k are in the reciprocal axes of the conventional cell.", "The remaining notes are on the crystal's structure and ground state.", "Nearly all the compounds of Ra from which the hull is built are copies of like elements' compounds, so a missing competing phase is likelier than usual.", "The gap of a halide in r²SCAN is typically 25 to 35% too narrow, by our tests."], "caution": "The crystal's structure or ground state is in some doubt; see the notes after the results.", "structure": {"cell": {"a": 6.631, "b": 10.263, "c": 4.142, "beta": 97.11}, "sites": [["Ra", "2a", 0, 0, 0], ["Sc", "4h", 0, 0.328, 0.5], ["F", "4g", 0, 0.2743, 0], ["F", "4i", 0.41, 0, 0.241], ["F", "8j", 0.1897, 0.145, 0.5513]], "relaxed_in": "r²SCAN", "starting_structure": "a guess, made by putting other elements into another crystal's structure, with its cell estimated from like compounds, by learned potentials and a fit to DFT's volumes"}, "values": {"r²SCAN_gap_without_the_coupling_eV": 6.1, "r²SCAN_gap_with_the_coupling_eV": 6.09, "valence_top_at": "zone-boundary point k = (0, 1, 0)", "conduction_bottom_at": "zone-boundary point k = (0, 1, 0)", "valence_spin_splitting_meV": 0, "valence_spin_splitting_coefficient_α_eV_Å": 0, "conduction_spin_splitting_meV": 0, "conduction_spin_splitting_coefficient_α_eV_Å": 0}, "ground_state": {"method": "r²SCAN", "program": "dft", "energy_above_hull_meV_per_atom": 11, "magnetic_order": "none"}, "notes_on_the_results": {"notes": ["Without the coupling, neither edge is a threefold level that lies clear of the other bands, so no split-off energy is given.", "The remaining notes are on the crystal's structure and ground state.", "The crystal lies 11 meV per atom above another structure of this formula, one built by analogy with a form of BaSc₂F₈, in space group C2."]}, "run_times": {"this_property": ["r²SCAN+SOC single point with band energies (11 atoms, 72 k-points, with a search for the band edges over many further k-points): 65 s on 16 vCPUs (AMD EPYC)."]}}